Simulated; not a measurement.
{"formula": "Li2BaGeSe3S", "space_group": "Cm", "property": "orbital make-up of the electronic states", "method": {"name": "r²SCAN+rVV10, with Löwdin's projections of the states", "program": "our DFT code", "known_error": "In our tests on 61 crystals, our DFT code and VASP agreed within 0.05 eV on a centre and 1 point on a share nine times in ten, but another choice of orbitals often changes a share by 10 to 60% of itself, and typically moves a centre by 0.1 eV, or by 0.3 for an early metal's d and 0.7 for a metal's p."}, "notes": ["Our DFT code projects the states on free atoms' orbitals, made orthogonal by Löwdin's method, and our own script averages over energy, so counts and shares are approximate.", "A shell's centre is the mean energy of the middle 80% of its filled states, over all its element's atoms, and its marks are the means around their 10% and 90% points. Its count includes its share of the bonds, so a formally empty shell has one too.", "Energies are from the valence-band top, and states are counted down to −17 eV. A shell may have gaps between its marks, so its centre is a mean and needn't be a level. Weight in a distant band can pull a mark far out, and the centre too.", "The shares of the highest filled and the lowest empty state are means over any states that are degenerate with them. Those within 0.3 eV can differ, since a flatter band nearby can outweigh that state.", "The rest of the states lies in shells that aren't named, such as most elements' outer s, or in no orbital, as between the atoms. Most metals' empty p shells aren't projected on, so their neighbours' counts and shares take in part of that weight.", "The empty d shell of Ba is projected on for the shares, and not for the counts.", "The d shell of Ba is wide enough to take in part of the neighbours' states, so its weight in the filled states can be too high.", "These states are calculated without spin–orbit coupling, which would split Ba 5p and Se 4p.", "The remaining notes are on the crystal's structure and ground state.", "The gap in r²SCAN+rVV10 is typically 20 to 30% too narrow, by our tests."], "structure": {"cell": {"a": 8.273, "b": 9.832, "c": 6.332, "beta": 130.17}, "sites": [["Li", "4b", 0, 0.2415, 0], ["Ba", "2a", 0.4876, 0, 0.4935], ["Ge", "2a", 0.9943, 0, 0.5149], ["Se", "2a", 0.6359, 0, 0.1134], ["Se", "4b", 0.1551, 0.1955, 0.5073], ["S", "2a", 0.0215, 0, 0.8876]], "relaxed_in": "r²SCAN+rVV10", "starting_structure": "a calculated one from the Open Quantum Materials Database"}, "values": {"filled_shells": {"Ba 5p": {"electrons_per_atom": 6.0, "centre_eV": -12.14, "lower_mark_eV": -12.8, "upper_mark_eV": -11.5}, "Ge 4s": {"electrons_per_atom": 1.2, "centre_eV": -9.4, "lower_mark_eV": -13.7, "upper_mark_eV": -7.0}, "Ge 4p": {"electrons_per_atom": 2.2, "centre_eV": null, "lower_mark_eV": null, "upper_mark_eV": -2.6}, "Se 4p": {"electrons_per_atom": 4.9, "centre_eV": -1.73, "lower_mark_eV": -4.2, "upper_mark_eV": -0.6}, "S 3p": {"electrons_per_atom": 5.0, "centre_eV": -2.09, "lower_mark_eV": -4.4, "upper_mark_eV": -0.8}}, "shares_within_0.3_eV_of_the_valence_band_top_percent": {"Se 4p": 88, "S 3p": 9, "Ba 5d": 1, "Ge 4p": 1, "the rest": 2}, "shares_within_0.3_eV_of_the_conduction_band_bottom_percent": {"Ge 4s": 31, "Se 4p": 29, "Ba 5d": 24, "S 3p": 8, "the rest": 8}, "shares_of_the_highest_filled_state_percent": {"Se 4p": 87, "S 3p": 12, "the rest": 1}, "shares_of_the_lowest_empty_state_percent": {"Ge 4s": 32, "Ba 5d": 27, "Se 4p": 26, "S 3p": 8, "the rest": 7}}, "ground_state": {"method": "r²SCAN+rVV10", "program": "our DFT code", "energy_above_hull_meV_per_atom": 4, "magnetic_order": "none"}, "notes_on_the_results": {"notes": ["Part of Ge 4p lies far down, among the s bands, which pull its lower mark down to −12.4 eV, and can pull its centre too, which comes out at −5.55 eV, so neither is given as a value.", "The highest energy at which Ba 5p holds most of the states is −11.33 eV, and the next band begins 4.10 eV above that."]}, "run_times": {"this_property": ["Our DFT code, r²SCAN+rVV10 single point with density of states, 2 runs (8 atoms, 5×5×5 k-mesh, 11×11×11 k-mesh for the density of states): 44 to 48 s each on 16 vCPUs (Intel Xeon).", "Of these, the runs added for the analysis of the shells (methods run: r²SCAN+rVV10) used 13 vCPU-minutes.", "Of these, the runs added for the analysis of the band edges (methods run: r²SCAN+rVV10) used 12 vCPU-minutes.", "A calculation may also rest on runs that weren't added for it."]}}